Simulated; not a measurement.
{"formula": "RbK2GdNb2O8", "space_group": "P-3m1", "property": "orbital make-up of the electronic states", "method": {"name": "r²SCAN, with Löwdin's projections of the states", "program": "our DFT code", "known_error": "In our tests on 61 crystals, our DFT code and VASP agreed within 0.05 eV on a centre and 1 point on a share nine times in ten, but another choice of orbitals often changes a share by 10 to 60% of itself, and typically moves a centre by 0.1 eV, or by 0.3 for an early metal's d and 0.7 for a metal's p."}, "notes": ["Our DFT code projects the states on free atoms' orbitals, made orthogonal by Löwdin's method, and our own script averages over energy, so counts and shares are approximate.", "A shell's centre is the mean energy of the middle 80% of its filled states, over all its element's atoms, and its marks are the means around their 10% and 90% points. Its count includes its share of the bonds, so a formally empty shell has one too.", "What a shell has below the lowest energy that is counted, as in the 2s bands of N, O and F, is left out, so its count can be short.", "r²SCAN puts Gd's filled 4f states about 3 eV too high, and its empty ones too low.", "Energies are from the valence-band top, and states are counted down to −12 eV, or −17 for Rb 4p and K 3p. A shell may have gaps between its marks, so its centre is a mean and needn't be a level. Weight in a distant band can pull a mark far out, and the centre too.", "The shares of the highest filled and the lowest empty state are means over any states that are degenerate with them. Those within 0.3 eV can differ, since a flatter band nearby can outweigh that state.", "The rest of the states lies in shells that aren't named, such as most elements' outer s, or in no orbital, as between the atoms. Most metals' empty p shells aren't projected on, so their neighbours' counts and shares take in part of that weight.", "The d shell of Gd is wide enough to take in part of the neighbours' states, so its weight in the filled states can be too high.", "These states are calculated without spin–orbit coupling, which would split Gd 4f and Rb 4p.", "The remaining notes are on the crystal's structure and ground state.", "In a wide-gap oxide of Ti, V, Nb, Ta, Mo or W, the gap in r²SCAN is typically 0 to 15% below the measured edge of absorption, by our tests.", "r²SCAN can choose the wrong magnetic order, or give one to a crystal that really has none."], "caution": "The crystal's structure or ground state is in some doubt; see the notes after the results.", "structure": {"cell": {"a": 6.169, "c": 7.716}, "sites": [["Rb", "1a", 0, 0, 0], ["K", "2d", "1/3", "2/3", 0.3292], ["Gd", "1b", 0, 0, 0.5], ["Nb", "2d", "1/3", "2/3", 0.7705], ["O", "2d", "1/3", "2/3", 0.003], ["O", "6i", 0.1714, 0.8286, 0.6788]], "relaxed_in": "r²SCAN", "starting_structure": "a calculated one from the Open Quantum Materials Database"}, "values": {"filled_shells": {"Rb 4p": {"electrons_per_atom": 6.0, "centre_eV": -8.52, "lower_mark_eV": -8.6, "upper_mark_eV": -8.5}, "K 3p": {"electrons_per_atom": 6.0, "centre_eV": -11.59, "lower_mark_eV": -11.6, "upper_mark_eV": -11.5}, "Gd 5d": {"electrons_per_atom": 1.2, "centre_eV": -2.28, "lower_mark_eV": -3.3, "upper_mark_eV": -0.9}, "Gd 4f": {"electrons_per_atom": 7.1, "centre_eV": -1.69, "lower_mark_eV": -2.4, "upper_mark_eV": -0.9}, "Nb 4d": {"electrons_per_atom": 2.7, "centre_eV": -2.55, "lower_mark_eV": -3.1, "upper_mark_eV": -1.7}, "O 2p": {"electrons_per_atom": 4.9, "centre_eV": -1.39, "lower_mark_eV": -2.9, "upper_mark_eV": -0.2}}, "shares_within_0.3_eV_of_the_valence_band_top_percent": {"O 2p": 95, "Gd 4f": 2, "Nb 4d": 1, "the rest": 2}, "shares_within_0.3_eV_of_the_conduction_band_bottom_percent": {"Nb 4d": 51, "Gd 5d": 30, "O 2p": 11, "Gd 4f": 1, "the rest": 7}, "shares_of_the_highest_filled_state_percent": {"O 2p": 98, "Nb 4d": 1, "the rest": 1}, "shares_of_the_lowest_empty_state_percent": {"Nb 4d": 52, "Gd 5d": 33, "O 2p": 8, "the rest": 6}, "other_spins_edge_below_the_valence_band_top_eV": 0.0, "other_spins_edge_above_the_conduction_band_bottom_eV": 0.21, "top_and_bottom_have_opposite_spins": false}, "ground_state": {"method": "r²SCAN", "program": "our DFT code", "energy_above_hull_meV_per_atom": 17, "magnetic_order": "ferromagnetic", "kind_of_order_is_decided_in_this_method": false}, "notes_on_the_results": {"notes": ["The highest energy at which Rb 4p holds most of the states is −8.48 eV, and the next band begins 5.15 eV above that. The highest energy at which K 3p holds most of the states is −11.48 eV, and the next band begins 2.90 eV above that.", "The remaining notes are on the crystal's structure and ground state.", "The magnetic order is undecided, since the lowest states are too close to rank with confidence.", "The gap depends on the order: in r²SCAN and on the same k-points, another state, with opposed spins and no net moment, has a gap that is 0.09 eV wider."]}, "run_times": {"this_property": ["Our DFT code, r²SCAN single point with density of states (14 atoms, 100 k-points, 847-point k-mesh for the density of states, spin-polarised): 73 s on 16 vCPUs (Intel Xeon)."]}}